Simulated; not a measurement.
{"formula": "Ag2CdSiTeSe3", "space_group": "Cm", "property": "point defect", "of": {"defect": "Se vacancy", "site": ["Se", "2a", 0.8543, 0, 0.7006]}, "method": {"name": "DD-RSH-CAM supercell at one k-point, with the atoms held where r²SCAN+rVV10 left them after a search in PBEsol, and corrected for its size", "program": "VASP 6.6.1, with our DFT code for the band gap and the permittivities, and pydefect 0.10.1 for the correction", "known_error": "Seven anion vacancies' levels were 0.2 eV from measured ones on average."}, "notes": ["Charges from +2 to −4 were calculated, in a supercell of 48 atoms whose images lie 11.1 Å apart. There, at one mean-value k-point, away from Γ, VASP relaxed 25 defect structures with PBEsol, and then, with r²SCAN+rVV10, the best at each charge that the defect held. A relaxation stops, often at its first step in the second functional, once it is predicted to gain under 4 meV more in the first or 8 meV in the second, and that gain is counted. One that runs out of steps may have up to 50 meV left. The size correction (after Kumagai and Oba) uses a static permittivity of 9.7 to 11.2 by axis. Of two sites it is on the one that is lowest at a charge of +2, by 0.07 eV in PBEsol. Its other charges were started only there, and on another site its levels may differ.", "The remaining notes are on the crystal's structure and ground state.", "r²SCAN+rVV10 puts Cu's and Ag's filled d levels too high, so such a compound's gap is typically 0.6 to 1.1 eV too narrow, and can close."], "caution": "Some of these results are doubtful; see the notes after them.", "structure": {"cell": {"a": 8.453, "b": 8.272, "c": 7.328, "beta": 124.04}, "sites": [["Ag", "4b", 0, 0.2284, 0], ["Cd", "2a", 0.4725, 0, 0.4823], ["Si", "2a", 0.965, 0, 0.4795], ["Te", "2a", 0.3234, 0, 0.7419], ["Se", "2a", 0.8543, 0, 0.7006], ["Se", "4b", 0.3675, 0.2787, 0.2518]], "relaxed_in": "r²SCAN+rVV10", "starting_structure": "a calculated one from the Open Quantum Materials Database"}, "values": {"host_band_gap_eV": 1.52, "stable_charges": [2, 0, -1], "transition_levels": [{"charges": "+2/0", "above_valence_band_eV": 0.36, "below_conduction_band_eV": 1.15}, {"charges": "0/-1", "above_valence_band_eV": 1.15, "below_conduction_band_eV": 0.37}]}, "ground_state": {"method": "r²SCAN+rVV10", "program": "our DFT code", "energy_above_hull_meV_per_atom": 62, "magnetic_order": "none"}, "notes_on_the_results": {"notes": ["VASP then ran DD-RSH-CAM on six of the defect's structures and on the perfect cell, with the atoms held. Those are the states that were stable in r²SCAN or might become so, and the hybrid hasn't tested any other charge. The valence-band top is the perfect cell's highest level, moved by r²SCAN's step from its k-point to the true top, and the gap of 1.5 eV is DD-RSH-CAM's by our DFT code. These values leave out spin–orbit coupling, which hardly changes the ground state's gap. DD-RSH-CAM's share of exact exchange falls from 100% at short range to 13% at long range, which is the inverse of the crystal's electronic permittivity, and is half way between at 0.4 Å.", "As the Fermi level rises through the gap, the defect's charge goes from +2 to 0, then −1. (+2/0) lies 0.36 eV above the valence-band top and 1.15 eV below the conduction-band bottom. It takes more than one electron at once (negative U), and there the charge +1 lies 0.39 eV higher. (0/−1) lies 1.15 eV above the valence-band top and 0.37 eV below the conduction-band bottom.", "Counting from the valence-band top, the study from r²SCAN+rVV10's energies, in HSE06's gap of 1.2 eV, has (0/−1) at 1.02 eV. That puts (0/−1) 0.19 eV below HSE06's conduction-band bottom.", "At a charge of +2, one Si atom nearby moves 1.0 Å away from the site, and then has 2 Se at 2.22 Å, 1 Te at 2.47 Å and 1 Ag at 2.71 Å. At a charge of 0, one Ag atom nearby moves 3.2 Å, into the empty site, and then has 1 Si at 2.49 Å, 2 Ag at 2.74 to 3.01 Å, 2 Se at 2.75 to 2.92 Å, 1 Cd at 2.85 Å and 1 Te at 2.91 Å, while one other Ag atom moves 3.1 Å. At a charge of −1, with one unpaired electron and 70% of the atoms' spin on one Cd, one Si, two Ag and two Te, one Ag atom nearby moves 2.0 Å towards the site, and then has 1 Si at 2.55 Å, 1 Ag at 2.63 Å, 1 Te at 2.71 Å and 1 Cd at 2.84 Å, while one other Ag atom moves 1.9 Å towards the site.", "At a charge of −2, DD-RSH-CAM leaves a force of 0.8 eV/Å, net of any in the perfect cell, on an atom of a localised state that misses being stable by 0.22 eV, so that state might gain up to some tenths of an eV by relaxing.", "At a charge of 0 it has in effect become Ag on Se's site beside a vacancy of Ag. No barrier to that change was calculated, so a plain vacancy may persist, with other levels. Only the nearest neighbours are listed, so longer bonds may be left out."]}, "run_times": {"this_property": ["Our DFT code, r²SCAN DFPT permittivity and Born charges with their ground state (8 atoms, 180 k-points, further k-points of its own for the field's response): 2.5 min on 16 vCPUs (AMD EPYC).", "Our DFT code, RPA@r²SCAN dielectric matrix at one q-point with its ground state (8 atoms, 4 k-points, 886 empty bands, 150 eV screening cutoff): 34 s on 16 vCPUs (AMD EPYC).", "Our DFT code, DD-RSH-CAM single point (8 atoms, 75 k-points): 1.9 min on 16 vCPUs (AMD EPYC).", "Our DFT code, DD-RSH-CAM's screened stand-in single point with band energies (8 atoms, 75 k-points, bands at 1 k-point): 2.5 min on 16 vCPUs (AMD EPYC).", "Our DFT code, r²SCAN single point, 2 runs (8 atoms): 11 s (45 k-points) and 22 s (180 k-points) on 4 vCPUs (AMD EPYC).", "Our DFT code, r²SCAN single point with band energies (8 atoms, 120 k-points, bands at 195 k-points): 22 s on 16 vCPUs (AMD EPYC).", "Our DFT code, r²SCAN single point with band energies, 2 runs (8 atoms, 120 k-points, bands at 15 k-points): 28 to 32 s each on 4 vCPUs (Intel Xeon).", "Our DFT code, HSE06 single point with band energies (8 atoms, 75 k-points, bands at 1 k-point): 80 s on 16 vCPUs (AMD EPYC).", "Our DFT code, r²SCAN single point with band energies (8 atoms, 100 k-points, bands at 4 k-points): 17 s on 4 vCPUs (AMD EPYC).", "Our DFT code, r²SCAN DFPT Γ-point phonons, permittivity and Born charges with their ground state (8 atoms, 180 k-points, further k-points of its own for the field's response): 2.6 min on 16 vCPUs (AMD EPYC).", "pydefect, finite-size charge corrections, 39 runs: 2 to 5 s each on 4 vCPUs, summing to 90 s.", "Its runs, timed or not, include those on the perfect crystal, and the semilocal search for the defect's structures."]}}